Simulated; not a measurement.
{"formula": "Na2GdCl5", "space_group": "Pnma", "property": "magnetic ground state among collinear orders", "method": {"name": "r²SCAN", "program": "dft", "known_error": "On compounds whose moments are Gd's in our tests, it told rightly whether a magnet has a net moment or is an antiferromagnet in 74 of 88, and gave a net moment to 14 of the 68 antiferromagnets. Its competing phases and elements may have used any of our builds. Put on one zero, their energies agreed within 0.13 meV per atom in nine of ten, but about one magnetic run in fifty ended in another state."}, "notes": ["The moments are spins alone, and a site's is that within a sphere whose radius is about 0.4 of its atom's shortest bond.", "The gap of a halide in r²SCAN is typically 25 to 35% too narrow, by our tests."], "caution": "Some of these results are doubtful; see the notes after them.", "values": {"magnetic_order": "ferromagnetic", "kind_of_order_is_decided_in_this_method": false, "net_moment_μB_per_formula_unit": 7.0, "magnetisation_T": 0.43, "site_moments_μB": {"Gd": 6.96}}, "structure": {"cell": {"a": 12.009, "b": 8.249, "c": 7.665}, "sites": [["Na", "8d", 0.1757, 0.003, 0.0235], ["Gd", "4c", 0.4936, 0.25, 0.0847], ["Cl", "4c", 0.2124, 0.25, 0.3181], ["Cl", "4c", 0.3196, 0.25, 0.8586], ["Cl", "4c", 0.4932, 0.25, 0.4439], ["Cl", "8d", 0.0893, 0.0454, 0.6631]], "relaxed_in": "r²SCAN", "starting_structure": "a calculated one from the Materials Project"}, "ground_state": {"method": "r²SCAN", "program": "dft", "energy_above_hull_meV_per_atom": 8}, "notes_on_the_results": {"notes": ["The lowest orders that were compared lie within 1 meV per magnetic atom of each other, so in this method the crystal would order only below about 10 K, if at all, unless other pairs of spins couple more strongly.", "The magnetic order is undecided, since the lowest states are too close to rank with confidence. One of them has opposed spins and no net moment, and the values are for another.", "This is the lowest state found from nine collinear starts. With the full k-points, and relaxed only where that promised a gain, the best other state, in which the share of Gd–Gd pairs that are opposed is all at 4.33 Å and none at 6.52 Å, lies within 0.1 meV per Gd of it."]}}